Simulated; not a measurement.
{"fragment": "Ti(CH3CH(CH3)O)3(CH3C(CH3)O)", "formula": "TiC12H27O4", "face": "Ti₅Si₃(0001)", "about": "Part of a network of reactions for the thermal atomic layer deposition of Ti5Si3 on itself. The slab was cut from the crystal at rev-vdW-DF2's lattice (a = 7.444, c = 5.105 Å), and is 7.7 Å thick, with its lowest 53% of atoms held and Si and Ti outermost. In rev-vdW-DF2 it had the lowest surface energy of 13 endings of 3 low-index faces that aren't polar, each in its smallest cell, at chemical potentials midway between those of the film's equilibria with its two neighbouring solids. It's a magnet in rev-vdW-DF2, with up to 0.3 μB on an atom, and the learned potentials that proposed its structures take no spin. In rev-vdW-DF2's tests of this slab with Cl, CO and an adatom, a finer k-mesh than the energies' moved an energy of adsorption by up to 0.005 eV (0.2%), and more held layers by 0.08 eV (3.8%), where the percentages are of those energies' mean size. The moments lie in the slab's held underside, and the calculated crystal has none. They vary by a few μB a cell with the method and the k-mesh, at little cost in energy. r²SCAN+rVV10 would make the clean slab a stronger magnet, and 10 meV an atom lower than without spin, but that state isn't used.", "method": "Plane-wave PAW DFT. rev-vdW-DF2 made the structures and vibrations, from starts that learned potentials proposed, and r²SCAN+rVV10, optB88-vdW and RPBE are single points on those structures. optB88-vdW is close kin to rev-vdW-DF2, so their agreement shows little, and RPBE has no dispersion, so it binds large fragments too weakly. A star marks what is adsorbed. Each fragment is alone in its cell on a clean face, where a film that grows is crowded and rough. Energies are electronic, with no zero-point energy unless they say so. The slab is Ti54Si36, with its lowest 48 atoms held, in a cell of 1.44 nm² by 27.5 Å, with a dipole correction. Its k-mesh is 2×2 shifted for structures and 2×2 shifted for energies, which are extrapolated from a Gaussian smearing of 0.2 eV. Each energy had a search for lower electronic states. rev-vdW-DF2's also tested for a magnet, and the other methods have spin only where it found one. Free molecules and solids were relaxed in rev-vdW-DF2 too, in cells and meshes of their own, and each method has one cutoff for them and the slab. Atoms count as bonded within 1.22 times the sum of their covalent radii plus 0.1 Å, and hollows of different stacking aren't told apart. Wavenumbers are with the slab held still, so by the reduced mass the stretch of a bond to one of its atoms is too low, by up to about half where that atom is much the lighter.", "search": "The learned potential PET-MAD relaxed 112 starts, which were made by docking it at random sites. It then tried 96 changes to the lowest. Another learned potential relaxed 144 more starts. DFT relaxed 4 of the proposed structures.", "known_errors": ["Against 9 binding energies of H, O and small molecules on Ru, Rh and Ir, derived from measurements, the mean absolute error was 0.33 eV (29% of the mean size) in rev-vdW-DF2, 0.49 (43%) in r²SCAN+rVV10, 0.33 (29%) in optB88-vdW and 0.29 (25%) in RPBE. In rev-vdW-DF2, all of them were too strong. RPBE's error is mostly that of NH₃ and two alkanes, which it binds too weakly or not at all. In rev-vdW-DF2, 7 differences between them of over 0.2 eV (0.61 on average) were 25% off, and 100% had the right sign. So rev-vdW-DF2 missed our pass mark (0.2 eV and 25%, with differences under 50% off and 85% right in sign). Trends between faces are barely tested. No measured case had a halogen, a precursor or a large ligand, or was on Mo or a compound.", "In all 26 whole reactions that were checked against tabulated enthalpies (of metal halides, carbonyls and RuO₄), all four methods put the way from the gaseous precursor to the film too far uphill, by a mean 1.6 to 1.9 eV a molecule (47% to 57% of the mean size). Their spread doesn't show this error, and how it's shared among the steps is unknown.", "A random 75 early fragments were searched again, about three times as hard and from another seed. In rev-vdW-DF2 that found a state over 0.1 eV lower (3% of a mean formation energy) in 6 of them, by at most 0.8 eV. The larger ones among them had had about 50 to 65 starts on PET-MAD, where later ones have 112."], "first_starts_that_became_something_else_on_PET-MAD": {"Ti(CH3CH(CH3)O)3* + CH3C(CH3)O*": 23, "Ti(CH3CH(CH3)O)2(CH3C(CH3)O)* + CH3CH(CH3)O*": 11, "Ti(CH3CH(CH3)OC(CH3)2O)(CH3CH(CH3)O)2*": 1}, "formation_energy_eV": {"reaction": "Ti(solid) + 12 CH4(g) + 4 H2O(g) → Ti(CH3CH(CH3)O)3(CH3C(CH3)O)* + 14.5 H2(g)", "rev-vdW-DF2": 1.32, "r²SCAN+rVV10": 1.91, "optB88-vdW": 0.66, "RPBE": 7.02, "range": "6.36 eV, 233% of their mean size (1.25 eV without RPBE)", "signs": "agree"}, "in_rev-vdW-DF2": {"bonded": "Ti to 1 Si and 2 Ti; O to 1 Ti (×2); O to 3 Ti", "bonds_to_the_slab_Å": {"Ti1–Si(s)": [2.86], "Ti1–Ti(s)": [2.94, 2.94], "O12–Ti(s)": [2.04], "O23–Ti(s)": [2.04], "O44–Ti(s)": [2.07, 2.27, 2.28]}, "own_bonds_Å": {"C2–C6": 1.52, "C6–C8": 1.52, "Ti1–O12": 2.0, "C6–O12": 1.46, "C13–C17": 1.52, "C17–C19": 1.52, "Ti1–O23": 2.0, "C17–O23": 1.46, "C24–C28": 1.53, "C28–C30": 1.53, "Ti1–O34": 1.81, "C28–O34": 1.42, "Ti1–C39": 2.13, "C35–C39": 1.51, "C39–C40": 1.51, "Ti1–O44": 2.12, "C39–O44": 1.51}, "bader_charge_e": -1.05, "bader_charges_e": {"Ti1": 1.87, "C2": 0.0, "C6": 0.46, "C8": 0.02, "O12": -1.14, "C13": 0.02, "C17": 0.46, "C19": 0.01, "O23": -1.14, "C24": 0.02, "C28": 0.53, "C30": 0.03, "O34": -1.11, "C35": 0.01, "C39": 0.06, "C40": 0.01, "O44": -1.19}, "work_function_eV": {"clean": 4.54, "with_it": 3.49}, "d_band_centre_of_the_bonded_atoms_when_clean_eV": 0.95, "moment_of_the_cell_μB": {"clean": 1.9, "with_it": 2.43}, "largest_move_of_a_slab_atom_Å": 0.36, "wavenumbers_cm-1": "38 52 66 74 95 98 107 112 118 125 140 153 157 163 167 175 182 187 194 197 204 220 228 231 256 260 265 279 289 309 321 351 359 370 403 412 420 434 435 440 446 475 477 520 521 528 572 612 809 812 840 882 886 895 898 906 911 912 916 918 919 973 994 1055 1082 1084 1113 1116 1119 1119 1141 1144 1145 1147 1150 1308 1311 1312 1322 1324 1329 1339 1342 1344 1346 1356 1357 1359 1364 1411 1414 1418 1421 1426 1426 1431 1432 1435 1438 1441 1443 1447 1456 1458 1461 2873 2888 2891 2895 2899 2935 2936 2945 2949 2949 2950 2967 2972 2993 2993 3009 3011 3012 3017 3020 3025 3040 3043 3050 3056 3059 3060", "poses_and_their_eV_above_it_on_the_structures_mesh": [["Ti to 1 Si and 2 Ti; O to 1 Ti (×2); O to 3 Ti", 0.0], ["Ti to 1 Si and 2 Ti; O to 1 Ti (×2); C to 1 Ti (×2); H to 1 Ti (×2); C to 3 Ti", 0.05], ["Ti to 3 Ti; O to 1 Ti (×3); C to 1 Si", 0.11], ["Ti to 1 Si and 2 Ti; O to 1 Ti (×2); C to 1 Ti; O to 3 Ti", 0.15]], "structure_Å": "Ti1 0.00 0.00 2.50; C2 -0.07 -3.69 3.05; H3 0.58 -3.31 3.84; H4 0.49 -3.72 2.11; H5 -0.35 -4.73 3.31; C6 -1.33 -2.85 2.91; H7 -2.08 -3.42 2.32; C8 -1.93 -2.51 4.27; H9 -2.00 -3.43 4.87; H10 -2.94 -2.09 4.18; H11 -1.30 -1.79 4.81; O12 -1.08 -1.64 2.14; C13 1.18 2.99 4.24; H14 0.82 2.11 4.79; H15 1.95 3.49 4.85; H16 0.35 3.69 4.10; C17 1.80 2.57 2.91; H18 1.98 3.47 2.30; C19 3.12 1.83 3.10; H20 3.47 1.41 2.15; H21 3.00 1.01 3.82; H22 3.88 2.53 3.48; O23 0.87 1.76 2.13; C24 2.93 -1.81 4.32; H25 3.60 -1.02 3.98; H26 3.47 -2.43 5.06; H27 2.68 -2.45 3.46; C28 1.66 -1.23 4.95; H29 1.03 -2.07 5.31; C30 1.94 -0.32 6.14; H31 1.01 0.09 6.54; H32 2.60 0.51 5.86; H33 2.43 -0.90 6.94; O34 0.90 -0.55 3.97; C35 -1.92 2.53 2.96; H36 -1.92 2.61 4.06; H37 -2.86 2.99 2.60; H38 -1.08 3.11 2.58; C39 -1.85 1.06 2.60; C40 -3.15 0.38 2.96; H41 -3.23 0.35 4.06; H42 -3.23 -0.64 2.59; H43 -4.03 0.95 2.60; O44 -1.44 0.82 1.17; Ti(s) -1.29 -1.20 0.15; Ti(s) 0.39 1.71 0.14; Si(s) 1.26 -0.73 0.04; Ti(s) -2.72 1.57 -0.27"}, "doubts": ["Some of these results are doubtful; see the notes after them."], "notes_on_the_results": {"doubts": ["It has no spin in r²SCAN+rVV10, which would make the slab a stronger magnet. Its energy includes rev-vdW-DF2's change with spin less the clean slab's, of -0.01 eV.", "It had the program's warning on its electronic state: unconfirmed state."]}, "run_times": ["a search for a fragment's poses with the learned potential PET-MAD (134 atoms): 2,058 s on 16 vCPUs (AMD EPYC).", "relaxations with a learned potential, and not DFT (134 atoms): 51 s on one shared H100.", "rev-vdW-DF2 relaxation of a slab, 5 runs (90 to 134 atoms): 550 to 1,862 s each on 16 vCPUs (AMD EPYC, Intel Xeon).", "rev-vdW-DF2 single point on a slab, with a search for lower electronic states, 6 runs (90 to 134 atoms): 37 to 3,376 s each on 16 vCPUs (AMD EPYC, Intel Xeon).", "r²SCAN+rVV10 single point on a slab, with a search for lower electronic states, 2 runs (90 to 134 atoms): 142 to 174 s each on 16 vCPUs (AMD EPYC).", "optB88-vdW single point on a slab, with a search for lower electronic states, 2 runs (90 to 134 atoms): 834 to 1,254 s each on 16 vCPUs (AMD EPYC).", "RPBE single point on a slab, with a search for lower electronic states, 2 runs (90 to 134 atoms): 937 to 1,012 s each on 16 vCPUs (AMD EPYC).", "rev-vdW-DF2 force constants of an adsorbate by finite differences in the DFT code, 8 runs (134 atoms): 1,585 to 6,596 s each on 16 vCPUs (AMD EPYC, Intel Xeon)."]}